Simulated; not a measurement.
{"series": "Ions by the loss of Cl from HfEtClₙ, in the gas", "what_changes": "the number of Cl ligands, n", "about": "These values are gathered from the members' own records, and the series may have further members that aren't given here. A pair of members is compared in the methods that have both. The methods disagree on it if two put it in opposite orders, each by more than any stated margin, and it's otherwise too close to tell if one is within that margin. Signs are counted likewise. A percentage is null where the mean size is within the margin. Agreement between methods doesn't show that they're right.", "quantities": [{"quantity": "the threshold at 0 K of dissociative attachment, with the electron on what is lost, in eV", "methods_and_checks": ["A threshold is the least energy that an electron has to bring for the parts at rest, with no barrier or resonance calculated, and a negative one means that the step gives out energy. Single points in PySCF, in a triple-zeta basis with diffuse functions (quadruple zeta for CCSD(T)), on ωB97X-D3(BJ) structures, with a shared spin–orbit shift and, unless the value is vertical, zero-point energy. A member may never have been made. Each ion has the lowest form that any start reached. Other isomers weren't searched for, and may lie lower. Thresholds of attachment aren't checked against measurements."], "members": [{"member": "e⁻ + HfEtCl → HfEt + Cl⁻", "ωB97M-V": 1.68, "PBE0-D3(BJ)": 1.68, "r²SCAN-D4": 1.83, "B2GP-PLYP-D3(BJ)": 1.79, "CCSD(T)": 1.78}, {"member": "e⁻ + HfEtCl2 → HfEtCl + Cl⁻", "ωB97M-V": 1.55, "PBE0-D3(BJ)": 1.82, "r²SCAN-D4": 1.87, "B2GP-PLYP-D3(BJ)": 1.7, "CCSD(T)": 1.53}, {"member": "e⁻ + HfEtCl3 → HfEtCl2 + Cl⁻", "ωB97M-V": 1.87, "PBE0-D3(BJ)": 1.87, "r²SCAN-D4": 1.88, "B2GP-PLYP-D3(BJ)": 1.98, "CCSD(T)": 1.91}], "agreement": {"margin": 0.05, "all methods": {"on_each_member's_sign": {"agree": 3, "disagree": 0}, "on_each_pair's_order": {"agree": 0, "disagree": 1, "too_close_to_tell": 2}}, "PBE0-D3(BJ) against ωB97M-V": {"on_each_member's_sign": {"agree": 3, "disagree": 0}, "on_each_pair's_order": {"agree": 1, "disagree": 1, "too_close_to_tell": 1}, "mean_difference": 0.09, "mean_absolute_difference_as_percent_of_the_mean_size": 5.3, "mean_absolute_difference_in_changes_between_members_as_percent_of_their_mean_size": 84.4}, "r²SCAN-D4 against ωB97M-V": {"on_each_member's_sign": {"agree": 3, "disagree": 0}, "on_each_pair's_order": {"agree": 0, "disagree": 0, "too_close_to_tell": 3}, "mean_difference": 0.16, "mean_absolute_difference_as_percent_of_the_mean_size": 9.4, "mean_absolute_difference_in_changes_between_members_as_percent_of_their_mean_size": 96.9}, "B2GP-PLYP-D3(BJ) against ωB97M-V": {"on_each_member's_sign": {"agree": 3, "disagree": 0}, "on_each_pair's_order": {"agree": 3, "disagree": 0}, "mean_difference": 0.123, "mean_absolute_difference_as_percent_of_the_mean_size": 7.3, "mean_absolute_difference_in_changes_between_members_as_percent_of_their_mean_size": 12.5}, "CCSD(T) against ωB97M-V": {"on_each_member's_sign": {"agree": 3, "disagree": 0}, "on_each_pair's_order": {"agree": 3, "disagree": 0}, "mean_difference": 0.04, "mean_absolute_difference_as_percent_of_the_mean_size": 3.1, "mean_absolute_difference_in_changes_between_members_as_percent_of_their_mean_size": 37.5}}}, {"quantity": "the threshold at 0 K of dissociative ionisation, in eV", "methods_and_checks": ["A threshold is the least energy that an electron has to bring for the parts at rest, with no barrier or resonance calculated, and a negative one means that the step gives out energy. Single points in PySCF, in a triple-zeta basis with diffuse functions (quadruple zeta for CCSD(T)), on ωB97X-D3(BJ) structures, with a shared spin–orbit shift and, unless the value is vertical, zero-point energy. A member may never have been made. Each ion has the lowest form that any start reached. Other isomers weren't searched for, and may lie lower. The check that follows covers only the members that are marked as within it. On 16 measured thresholds of dissociative ionisation (of halomethanes, three hydrides and three carbonyls), ωB97M-V is off by a mean of 0.25 eV (2.1%), which passes the limit of 3% that was set beforehand, as do its trends."], "members": [{"member": "e⁻ + HfEtCl → HfEt⁺ (rearranged) + Cl + 2 e⁻", "note": "HfEt⁺ has 1 new Hf–C contact at a bonding distance (2.59 Å) and 1 new Hf–H contact at a bonding distance (2.33 Å). So this value isn't comparable with an intact ion's. In ωB97M-V, HfEt⁺ is a mixture of spins (⟨S²⟩ is 0.35, against 0.00 for a pure singlet), and no energy is corrected for that.", "ωB97M-V": 11.53, "PBE0-D3(BJ)": 11.39, "r²SCAN-D4": 11.52, "B2GP-PLYP-D3(BJ)": 11.56, "CCSD(T)": 11.68}, {"member": "e⁻ + HfEtCl2 → HfEtCl⁺ (rearranged) + Cl + 2 e⁻", "note": "HfEtCl⁺ has 1 new Hf–C contact at a bonding distance (2.44 Å). So this value isn't comparable with an intact ion's.", "ωB97M-V": 11.81, "PBE0-D3(BJ)": 11.73, "r²SCAN-D4": 11.81, "B2GP-PLYP-D3(BJ)": 11.79, "CCSD(T)": 11.81}, {"member": "e⁻ + HfEtCl3 → HfEtCl2⁺ (rearranged) + Cl + 2 e⁻", "note": "HfEtCl2⁺ has 1 new Hf–C contact at a bonding distance (2.52 Å) and 1 new Hf–H contact at a bonding distance (2.15 Å). So this value isn't comparable with an intact ion's.", "ωB97M-V": 12.16, "PBE0-D3(BJ)": 12.08, "r²SCAN-D4": 12.16, "B2GP-PLYP-D3(BJ)": 12.17, "CCSD(T)": 12.17}], "agreement": {"margin": 0.05, "all methods": {"on_each_member's_sign": {"agree": 3, "disagree": 0}, "on_each_pair's_order": {"agree": 3, "disagree": 0}}, "PBE0-D3(BJ) against ωB97M-V": {"on_each_member's_sign": {"agree": 3, "disagree": 0}, "on_each_pair's_order": {"agree": 3, "disagree": 0}, "mean_difference": -0.1, "mean_absolute_difference_as_percent_of_the_mean_size": 0.8, "mean_absolute_difference_in_changes_between_members_as_percent_of_their_mean_size": 9.5}, "r²SCAN-D4 against ωB97M-V": {"on_each_member's_sign": {"agree": 3, "disagree": 0}, "on_each_pair's_order": {"agree": 3, "disagree": 0}, "mean_difference": -0.00333, "mean_absolute_difference_as_percent_of_the_mean_size": 0.0, "mean_absolute_difference_in_changes_between_members_as_percent_of_their_mean_size": 1.6}, "B2GP-PLYP-D3(BJ) against ωB97M-V": {"on_each_member's_sign": {"agree": 3, "disagree": 0}, "on_each_pair's_order": {"agree": 3, "disagree": 0}, "mean_difference": 0.00667, "mean_absolute_difference_as_percent_of_the_mean_size": 0.2, "mean_absolute_difference_in_changes_between_members_as_percent_of_their_mean_size": 7.9}, "CCSD(T) against ωB97M-V": {"on_each_member's_sign": {"agree": 3, "disagree": 0}, "on_each_pair's_order": {"agree": 3, "disagree": 0}, "mean_difference": 0.0533, "mean_absolute_difference_as_percent_of_the_mean_size": 0.5, "mean_absolute_difference_in_changes_between_members_as_percent_of_their_mean_size": 23.8}}}, {"quantity": "the threshold at 0 K of dissociative attachment, with the electron on what remains, in eV", "methods_and_checks": ["A threshold is the least energy that an electron has to bring for the parts at rest, with no barrier or resonance calculated, and a negative one means that the step gives out energy. Single points in PySCF, in a triple-zeta basis with diffuse functions (quadruple zeta for CCSD(T)), on ωB97X-D3(BJ) structures, with a shared spin–orbit shift and, unless the value is vertical, zero-point energy. A member may never have been made. Each ion has the lowest form that any start reached. Other isomers weren't searched for, and may lie lower. Thresholds of attachment aren't checked against measurements."], "members": [{"member": "e⁻ + HfEtCl → HfEt⁻ + Cl", "ωB97M-V": 5.31, "PBE0-D3(BJ)": 5.01, "r²SCAN-D4": 5.09, "B2GP-PLYP-D3(BJ)": 5.3, "CCSD(T)": 5.19}, {"member": "e⁻ + HfEtCl2 → HfEtCl⁻ + Cl", "ωB97M-V": 4.42, "PBE0-D3(BJ)": 4.49, "r²SCAN-D4": 4.65, "B2GP-PLYP-D3(BJ)": 4.45, "CCSD(T)": 4.3}, {"member": "e⁻ + HfEtCl3 → HfEtCl2⁻ + Cl", "ωB97M-V": 4.41, "PBE0-D3(BJ)": 4.47, "r²SCAN-D4": 4.6, "B2GP-PLYP-D3(BJ)": 4.42, "CCSD(T)": 4.23}], "agreement": {"margin": 0.05, "all methods": {"on_each_member's_sign": {"agree": 3, "disagree": 0}, "on_each_pair's_order": {"agree": 2, "disagree": 0, "too_close_to_tell": 1}}, "PBE0-D3(BJ) against ωB97M-V": {"on_each_member's_sign": {"agree": 3, "disagree": 0}, "on_each_pair's_order": {"agree": 2, "disagree": 0, "too_close_to_tell": 1}, "mean_difference": -0.0567, "mean_absolute_difference_as_percent_of_the_mean_size": 3.0, "mean_absolute_difference_in_changes_between_members_as_percent_of_their_mean_size": 41.1}, "r²SCAN-D4 against ωB97M-V": {"on_each_member's_sign": {"agree": 3, "disagree": 0}, "on_each_pair's_order": {"agree": 2, "disagree": 0, "too_close_to_tell": 1}, "mean_difference": 0.0667, "mean_absolute_difference_as_percent_of_the_mean_size": 4.5, "mean_absolute_difference_in_changes_between_members_as_percent_of_their_mean_size": 50.0}, "B2GP-PLYP-D3(BJ) against ωB97M-V": {"on_each_member's_sign": {"agree": 3, "disagree": 0}, "on_each_pair's_order": {"agree": 2, "disagree": 0, "too_close_to_tell": 1}, "mean_difference": 0.01, "mean_absolute_difference_as_percent_of_the_mean_size": 0.4, "mean_absolute_difference_in_changes_between_members_as_percent_of_their_mean_size": 4.4}, "CCSD(T) against ωB97M-V": {"on_each_member's_sign": {"agree": 3, "disagree": 0}, "on_each_pair's_order": {"agree": 2, "disagree": 0, "too_close_to_tell": 1}, "mean_difference": -0.14, "mean_absolute_difference_as_percent_of_the_mean_size": 3.0, "mean_absolute_difference_in_changes_between_members_as_percent_of_their_mean_size": 6.7}}}]}